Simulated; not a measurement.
{"series": "Ions by the loss of X from TaX2, in the gas", "what_changes": "the ligand X", "about": "These values are gathered from the members' own records, and the series may have further members that aren't given here. A pair of members is compared in the methods that have both. The methods disagree on it if two put it in opposite orders, each by more than any stated margin, and it's otherwise too close to tell if one is within that margin. Signs are counted likewise. A percentage is null where the mean size is within the margin. Agreement between methods doesn't show that they're right.", "quantities": [{"quantity": "the threshold at 0 K of dissociative attachment, with the electron on what is lost, in eV", "methods_and_checks": ["A threshold is the least energy that an electron has to bring for the parts at rest, with no barrier or resonance calculated, and a negative one means that the step gives out energy. Single points in PySCF, in a triple-zeta basis with diffuse functions (quadruple zeta for CCSD(T)), on ωB97X-D3(BJ) structures, with a shared spin–orbit shift and, unless the value is vertical, zero-point energy. A member may never have been made. Each ion has the lowest form that any start reached. Other isomers weren't searched for, and may lie lower. Thresholds of attachment aren't checked against measurements."], "members": [{"member": "e⁻ + TaH2 → TaH + H⁻ (X = H)", "note": "The methods disagree on the spin of TaH: the quintet is lower in PBE0-D3(BJ) and r²SCAN-D4, by up to 0.21 eV. The relaxed TaH is taken as the triplet in every method. The doublet of TaH2 lies too close to its quartet to be sure of its spin.", "ωB97M-V": 1.96, "PBE0-D3(BJ)": 2.37, "r²SCAN-D4": 2.23, "B2GP-PLYP-D3(BJ)": 2.19, "CCSD(T)": 1.97}, {"member": "e⁻ + TaMe2 → TaMe + CH3⁻ (X = Me)", "note": "In the reference determinant of CCSD(T), TaMe2 is a mixture of spins (⟨S²⟩ is 1.10, against 0.75 for a pure doublet), which makes CCSD(T) and B2GP-PLYP-D3(BJ) less sure.", "ωB97M-V": 3.0, "PBE0-D3(BJ)": 3.21, "r²SCAN-D4": 3.36, "B2GP-PLYP-D3(BJ)": 3.07, "CCSD(T)": 2.91}, {"member": "e⁻ + TaF2 → TaF + F⁻ (X = F)", "note": "The methods disagree on the spin of TaF2: the doublet is lower in ωB97M-V, by up to 0.05 eV. The relaxed TaF2 is taken as the quartet in every method. In the reference determinant of CCSD(T), TaF is a mixture of spins (⟨S²⟩ is 2.16, against 2.00 for a pure triplet), which makes CCSD(T) and B2GP-PLYP-D3(BJ) less sure.", "ωB97M-V": 3.04, "PBE0-D3(BJ)": 3.43, "r²SCAN-D4": 3.68, "B2GP-PLYP-D3(BJ)": 3.25, "CCSD(T)": 3.11}, {"member": "e⁻ + TaCl2 → TaCl + Cl⁻ (X = Cl)", "note": "The methods disagree on the spin of TaCl2: the doublet is lower in ωB97M-V, by up to 0.03 eV. The relaxed TaCl2 is taken as the quartet in every method. The methods disagree on the spin of TaCl: the quintet is lower in PBE0-D3(BJ) and r²SCAN-D4, by up to 0.22 eV. The relaxed TaCl is taken as the triplet in every method. Its own record has more doubts.", "ωB97M-V": 1.33, "PBE0-D3(BJ)": 1.76, "r²SCAN-D4": 1.88, "B2GP-PLYP-D3(BJ)": 1.64, "CCSD(T)": 1.48}, {"member": "e⁻ + TaBr2 → TaBr + Br⁻ (X = Br)", "note": "The methods disagree on the spin of TaBr: the quintet is lower in PBE0-D3(BJ) and r²SCAN-D4, by up to 0.28 eV. The relaxed TaBr is taken as the triplet in every method. The methods disagree on the spin of TaBr: the singlet is lower in r²SCAN-D4, by up to 0.02 eV. The relaxed TaBr is taken as the triplet in every method. Its own record has more doubts.", "ωB97M-V": 0.97, "PBE0-D3(BJ)": 1.39, "r²SCAN-D4": 1.5, "B2GP-PLYP-D3(BJ)": 1.32, "CCSD(T)": 1.11}, {"member": "e⁻ + TaI2 → TaI + I⁻ (X = I)", "note": "The methods disagree on the spin of TaI: the triplet is lower in ωB97M-V, by up to 0.12 eV. The relaxed TaI is taken as the quintet in every method. The doublet of TaI2 lies too close to its quartet to be sure of its spin.", "PBE0-D3(BJ)": 0.97, "r²SCAN-D4": 0.95, "B2GP-PLYP-D3(BJ)": 1.24, "CCSD(T)": 1.06}, {"member": "e⁻ + Ta(NH2)2 → Ta(NH2) + NH2⁻ (X = NH2, amido)", "note": "In the reference determinant of B2GP-PLYP-D3(BJ), Ta(NH2) is a mixture of spins (⟨S²⟩ is 2.20, against 2.00 for a pure triplet), which makes B2GP-PLYP-D3(BJ) less sure.", "ωB97M-V": 3.71, "PBE0-D3(BJ)": 3.78, "r²SCAN-D4": 3.75, "B2GP-PLYP-D3(BJ)": 3.81, "CCSD(T)": 3.65}, {"member": "e⁻ + Ta(NMe2)2 → Ta(NMe2) + NMe2⁻ (X = NMe2, dimethylamido)", "note": "In the reference determinant of B2GP-PLYP-D3(BJ), Ta(NMe2) is a mixture of spins (⟨S²⟩ is 2.19, against 2.00 for a pure triplet), which makes B2GP-PLYP-D3(BJ) less sure.", "ωB97M-V": 3.41, "PBE0-D3(BJ)": 3.44, "r²SCAN-D4": 3.29, "B2GP-PLYP-D3(BJ)": 3.62, "CCSD(T)": 3.51}, {"member": "e⁻ + Ta(NEtMe)2 → Ta(NEtMe) + NEtMe⁻ (X = NEtMe, ethylmethylamido)", "note": "In the reference determinant of B2GP-PLYP-D3(BJ), Ta(NEtMe) is a mixture of spins (⟨S²⟩ is 2.19, against 2.00 for a pure triplet), which makes B2GP-PLYP-D3(BJ) less sure.", "ωB97M-V": 3.35, "PBE0-D3(BJ)": 3.4, "r²SCAN-D4": 3.35, "B2GP-PLYP-D3(BJ)": 3.55}, {"member": "e⁻ + Ta(NEt2)2 → Ta(NEt2) + NEt2⁻ (X = NEt2, diethylamido)", "note": "In the reference determinant of B2GP-PLYP-D3(BJ), Ta(NEt2) is a mixture of spins (⟨S²⟩ is 2.19, against 2.00 for a pure triplet), which makes B2GP-PLYP-D3(BJ) less sure.", "ωB97M-V": 3.27, "PBE0-D3(BJ)": 3.33, "r²SCAN-D4": 3.26, "B2GP-PLYP-D3(BJ)": 3.49}, {"member": "e⁻ + Ta(OH)2 → Ta(OH) + OH⁻ (X = OH, hydroxo)", "note": "The methods disagree on the spin of Ta(OH)2: the quartet is lower in PBE0-D3(BJ), by up to 0.06 eV. The relaxed Ta(OH)2 is taken as the doublet in every method. In the reference determinant of B2GP-PLYP-D3(BJ), Ta(OH)2 is a mixture of spins (⟨S²⟩ is 1.27, against 0.75 for a pure doublet), which makes B2GP-PLYP-D3(BJ) less sure. Its own record has more doubts.", "ωB97M-V": 4.16, "PBE0-D3(BJ)": 4.21, "r²SCAN-D4": 4.45, "B2GP-PLYP-D3(BJ)": 4.22, "CCSD(T)": 4.04}, {"member": "e⁻ + Ta(OMe)2 → Ta(OMe) + OCH3⁻ (X = OMe, methoxo)", "note": "The methods disagree on the spin of Ta(OMe)2: the quartet is lower in PBE0-D3(BJ), by up to 0.07 eV. The relaxed Ta(OMe)2 is taken as the doublet in every method. In the reference determinant of CCSD(T), Ta(OMe) is a mixture of spins (⟨S²⟩ is 2.18, against 2.00 for a pure triplet), which makes CCSD(T) and B2GP-PLYP-D3(BJ) less sure.", "ωB97M-V": 3.96, "PBE0-D3(BJ)": 3.88, "r²SCAN-D4": 4.15, "B2GP-PLYP-D3(BJ)": 4.17, "CCSD(T)": 3.93}, {"member": "e⁻ + Ta(OEt)2 → Ta(OEt) + OEt⁻ (X = OEt, ethoxo)", "note": "The methods disagree on the spin of Ta(OEt)2: the quartet is lower in PBE0-D3(BJ), by up to 0.06 eV. The relaxed Ta(OEt)2 is taken as the doublet in every method. In the reference determinant of CCSD(T), Ta(OEt) is a mixture of spins (⟨S²⟩ is 2.18, against 2.00 for a pure triplet), which makes CCSD(T) and B2GP-PLYP-D3(BJ) less sure.", "ωB97M-V": 3.84, "PBE0-D3(BJ)": 3.76, "r²SCAN-D4": 4.0, "B2GP-PLYP-D3(BJ)": 4.03, "CCSD(T)": 3.8}, {"member": "e⁻ + Ta(SH)2 → Ta(SH) + SH⁻ (X = SH, sulfanyl)", "note": "The methods disagree on the spin of Ta(SH)2: the quartet is lower in PBE0-D3(BJ), by up to 0.07 eV. The relaxed Ta(SH)2 is taken as the doublet in every method. The methods disagree on the spin of Ta(SH): the quintet is lower in PBE0-D3(BJ), by up to 0.05 eV. The relaxed Ta(SH) is taken as the triplet in every method. Its own record has more doubts.", "ωB97M-V": 1.73, "PBE0-D3(BJ)": 1.8, "r²SCAN-D4": 1.81, "B2GP-PLYP-D3(BJ)": 1.87, "CCSD(T)": 1.74}]}, {"quantity": "the threshold at 0 K of dissociative ionisation, in eV", "methods_and_checks": ["A threshold is the least energy that an electron has to bring for the parts at rest, with no barrier or resonance calculated, and a negative one means that the step gives out energy. Single points in PySCF, in a triple-zeta basis with diffuse functions (quadruple zeta for CCSD(T)), on ωB97X-D3(BJ) structures, with a shared spin–orbit shift and, unless the value is vertical, zero-point energy. A member may never have been made. Each ion has the lowest form that any start reached. Other isomers weren't searched for, and may lie lower. The check that follows covers only the members that are marked as within it. On 16 measured thresholds of dissociative ionisation (of halomethanes, three hydrides and three carbonyls), ωB97M-V is off by a mean of 0.25 eV (2.1%), which passes the limit of 3% that was set beforehand, as do its trends."], "members": [{"member": "e⁻ + TaH2 → TaH⁺ + H + 2 e⁻ (X = H)", "note": "The doublet of TaH2 lies too close to its quartet to be sure of its spin.", "ωB97M-V": 10.05, "PBE0-D3(BJ)": 10.05, "r²SCAN-D4": 10.12, "B2GP-PLYP-D3(BJ)": 9.92, "CCSD(T)": 10.01}, {"member": "e⁻ + TaMe2 → TaMe⁺ + CH3 + 2 e⁻ (X = Me)", "note": "In the reference determinant of CCSD(T), TaMe2 is a mixture of spins (⟨S²⟩ is 1.10, against 0.75 for a pure doublet), which makes CCSD(T) and B2GP-PLYP-D3(BJ) less sure.", "ωB97M-V": 10.05, "PBE0-D3(BJ)": 9.83, "r²SCAN-D4": 9.81, "B2GP-PLYP-D3(BJ)": 9.9, "CCSD(T)": 9.95}, {"member": "e⁻ + TaF2 → TaF⁺ + F + 2 e⁻ (X = F)", "note": "The methods disagree on the spin of TaF2: the doublet is lower in ωB97M-V, by up to 0.05 eV. The relaxed TaF2 is taken as the quartet in every method.", "ωB97M-V": 14.12, "PBE0-D3(BJ)": 14.1, "r²SCAN-D4": 14.29, "B2GP-PLYP-D3(BJ)": 14.18, "CCSD(T)": 14.17}, {"member": "e⁻ + TaCl2 → TaCl⁺ + Cl + 2 e⁻ (X = Cl)", "note": "The methods disagree on the spin of TaCl2: the doublet is lower in ωB97M-V, by up to 0.03 eV. The relaxed TaCl2 is taken as the quartet in every method.", "ωB97M-V": 12.53, "PBE0-D3(BJ)": 12.54, "r²SCAN-D4": 12.61, "B2GP-PLYP-D3(BJ)": 12.57, "CCSD(T)": 12.56}, {"member": "e⁻ + TaBr2 → TaBr⁺ + Br + 2 e⁻ (X = Br)", "note": "The doublet of TaBr2 lies too close to its quartet to be sure of its spin.", "ωB97M-V": 11.71, "PBE0-D3(BJ)": 11.81, "r²SCAN-D4": 11.87, "B2GP-PLYP-D3(BJ)": 11.85, "CCSD(T)": 11.82}, {"member": "e⁻ + TaI2 → TaI⁺ + I + 2 e⁻ (X = I)", "note": "The spin–orbit shift, which is only rough for a transition metal's ions, is 0.34 eV for this value. The doublet of TaI2 lies too close to its quartet to be sure of its spin.", "ωB97M-V": 10.8, "PBE0-D3(BJ)": 10.9, "r²SCAN-D4": 10.9, "B2GP-PLYP-D3(BJ)": 10.96, "CCSD(T)": 10.86}, {"member": "e⁻ + Ta(NH2)2 → Ta(NH2)⁺ + NH2 + 2 e⁻ (X = NH2, amido)", "note": "The doublet of Ta(NH2)⁺ lies too close to its quartet to be sure of its spin.", "ωB97M-V": 11.39, "PBE0-D3(BJ)": 11.08, "r²SCAN-D4": 11.07, "B2GP-PLYP-D3(BJ)": 11.34, "CCSD(T)": 11.37}, {"member": "e⁻ + Ta(NMe2)2 → Ta(NMe2)⁺ + NMe2 + 2 e⁻ (X = NMe2, dimethylamido)", "note": "The doublet of Ta(NMe2)⁺ lies too close to its quartet to be sure of its spin.", "ωB97M-V": 10.54, "PBE0-D3(BJ)": 10.18, "r²SCAN-D4": 10.06, "B2GP-PLYP-D3(BJ)": 10.59, "CCSD(T)": 10.66}, {"member": "e⁻ + Ta(NEtMe)2 → Ta(NEtMe)⁺ (rearranged) + NEtMe + 2 e⁻ (X = NEtMe, ethylmethylamido)", "note": "Ta(NEtMe)⁺ has 1 new Ta–C contact at a bonding distance (2.58 Å) and 1 new Ta–H contact at a bonding distance (2.28 Å). So this value isn't comparable with an intact ion's. The doublet of Ta(NEtMe)⁺ lies too close to its quartet to be sure of its spin.", "ωB97M-V": 10.47, "PBE0-D3(BJ)": 10.12, "r²SCAN-D4": 10.1, "B2GP-PLYP-D3(BJ)": 10.52}, {"member": "e⁻ + Ta(NEt2)2 → Ta(NEt2)⁺ (rearranged) + NEt2 + 2 e⁻ (X = NEt2, diethylamido)", "note": "Ta(NEt2)⁺ has 1 new Ta–H contact at a bonding distance (2.31 Å). So this value isn't comparable with an intact ion's. The doublet of Ta(NEt2)⁺ lies too close to its quartet to be sure of its spin.", "ωB97M-V": 10.37, "PBE0-D3(BJ)": 10.01, "r²SCAN-D4": 9.99, "B2GP-PLYP-D3(BJ)": 10.43}, {"member": "e⁻ + Ta(OH)2 → Ta(OH)⁺ + OH + 2 e⁻ (X = OH, hydroxo)", "note": "The methods disagree on the spin of Ta(OH)2: the quartet is lower in PBE0-D3(BJ), by up to 0.06 eV. The relaxed Ta(OH)2 is taken as the doublet in every method. In the reference determinant of B2GP-PLYP-D3(BJ), Ta(OH)2 is a mixture of spins (⟨S²⟩ is 1.27, against 0.75 for a pure doublet), which makes B2GP-PLYP-D3(BJ) less sure. Its own record has more doubts.", "ωB97M-V": 12.81, "PBE0-D3(BJ)": 12.44, "r²SCAN-D4": 12.61, "B2GP-PLYP-D3(BJ)": 12.73, "CCSD(T)": 12.77}, {"member": "e⁻ + Ta(OMe)2 → Ta(OMe)⁺ + OCH3 + 2 e⁻ (X = OMe, methoxo)", "note": "The methods disagree on the spin of Ta(OMe)2: the quartet is lower in PBE0-D3(BJ), by up to 0.07 eV. The relaxed Ta(OMe)2 is taken as the doublet in every method. The doublet of Ta(OMe)⁺ lies too close to its quartet to be sure of its spin.", "ωB97M-V": 12.07, "PBE0-D3(BJ)": 11.6, "r²SCAN-D4": 11.76, "B2GP-PLYP-D3(BJ)": 12.11, "CCSD(T)": 12.11}, {"member": "e⁻ + Ta(OEt)2 → Ta(OEt)⁺ + OEt + 2 e⁻ (X = OEt, ethoxo)", "note": "The methods disagree on the spin of Ta(OEt)2: the quartet is lower in PBE0-D3(BJ), by up to 0.06 eV. The relaxed Ta(OEt)2 is taken as the doublet in every method. The doublet of Ta(OEt)⁺ lies too close to its quartet to be sure of its spin. Its own record has more doubts.", "ωB97M-V": 11.95, "PBE0-D3(BJ)": 11.46, "r²SCAN-D4": 11.61, "B2GP-PLYP-D3(BJ)": 11.99, "CCSD(T)": 12.01}, {"member": "e⁻ + Ta(SH)2 → Ta(SH)⁺ + SH + 2 e⁻ (X = SH, sulfanyl)", "note": "The methods disagree on the spin of Ta(SH)2: the quartet is lower in PBE0-D3(BJ), by up to 0.07 eV. The relaxed Ta(SH)2 is taken as the doublet in every method. In the reference determinant of B2GP-PLYP-D3(BJ), Ta(SH)2 is a mixture of spins (⟨S²⟩ is 1.29, against 0.75 for a pure doublet), which makes B2GP-PLYP-D3(BJ) less sure.", "ωB97M-V": 11.26, "PBE0-D3(BJ)": 11.02, "r²SCAN-D4": 11.07, "B2GP-PLYP-D3(BJ)": 11.15, "CCSD(T)": 11.21}], "agreement": {"margin": 0.05, "all methods": {"on_each_member's_sign": {"agree": 14, "disagree": 0}, "on_each_pair's_order": {"agree": 82, "disagree": 5, "too_close_to_tell": 4}}, "PBE0-D3(BJ) against ωB97M-V": {"on_each_member's_sign": {"agree": 14, "disagree": 0}, "on_each_pair's_order": {"agree": 86, "disagree": 3, "too_close_to_tell": 2}, "mean_difference": -0.213, "mean_absolute_difference_as_percent_of_the_mean_size": 2.1, "mean_absolute_difference_in_changes_between_members_as_percent_of_their_mean_size": 17.8}, "r²SCAN-D4 against ωB97M-V": {"on_each_member's_sign": {"agree": 14, "disagree": 0}, "on_each_pair's_order": {"agree": 82, "disagree": 4, "too_close_to_tell": 5}, "mean_difference": -0.161, "mean_absolute_difference_as_percent_of_the_mean_size": 2.1, "mean_absolute_difference_in_changes_between_members_as_percent_of_their_mean_size": 19.3}, "B2GP-PLYP-D3(BJ) against ωB97M-V": {"on_each_member's_sign": {"agree": 14, "disagree": 0}, "on_each_pair's_order": {"agree": 90, "disagree": 0, "too_close_to_tell": 1}, "mean_difference": 0.00857, "mean_absolute_difference_as_percent_of_the_mean_size": 0.7, "mean_absolute_difference_in_changes_between_members_as_percent_of_their_mean_size": 8.1}, "CCSD(T) against ωB97M-V": {"on_each_member's_sign": {"agree": 12, "disagree": 0}, "on_each_pair's_order": {"agree": 65, "disagree": 0, "too_close_to_tell": 1}, "mean_difference": 0.0183, "mean_absolute_difference_as_percent_of_the_mean_size": 0.5, "mean_absolute_difference_in_changes_between_members_as_percent_of_their_mean_size": 5.7}}}, {"quantity": "the threshold at 0 K of dissociative attachment, with the electron on what remains, in eV", "methods_and_checks": ["A threshold is the least energy that an electron has to bring for the parts at rest, with no barrier or resonance calculated, and a negative one means that the step gives out energy. Single points in PySCF, in a triple-zeta basis with diffuse functions (quadruple zeta for CCSD(T)), on ωB97X-D3(BJ) structures, with a shared spin–orbit shift and, unless the value is vertical, zero-point energy. A member may never have been made. Each ion has the lowest form that any start reached. Other isomers weren't searched for, and may lie lower. Thresholds of attachment aren't checked against measurements."], "members": [{"member": "e⁻ + TaH2 → TaH⁻ + H (X = H)", "note": "The doublet of TaH2 lies too close to its quartet to be sure of its spin.", "ωB97M-V": 2.02, "PBE0-D3(BJ)": 2.07, "r²SCAN-D4": 2.14, "B2GP-PLYP-D3(BJ)": 2.05, "CCSD(T)": 1.89}, {"member": "e⁻ + TaMe2 → TaMe⁻ + CH3 (X = Me)", "note": "In the reference determinant of CCSD(T), TaMe2 is a mixture of spins (⟨S²⟩ is 1.10, against 0.75 for a pure doublet), which makes CCSD(T) and B2GP-PLYP-D3(BJ) less sure.", "ωB97M-V": 2.56, "PBE0-D3(BJ)": 2.46, "r²SCAN-D4": 2.48, "B2GP-PLYP-D3(BJ)": 2.57, "CCSD(T)": 2.32}, {"member": "e⁻ + TaF2 → TaF⁻ + F (X = F)", "note": "The methods disagree on the spin of TaF2: the doublet is lower in ωB97M-V, by up to 0.05 eV. The relaxed TaF2 is taken as the quartet in every method.", "ωB97M-V": 5.83, "PBE0-D3(BJ)": 5.95, "r²SCAN-D4": 6.18, "B2GP-PLYP-D3(BJ)": 6.06, "CCSD(T)": 5.88}, {"member": "e⁻ + TaCl2 → TaCl⁻ + Cl (X = Cl)", "note": "The methods disagree on the spin of TaCl2: the doublet is lower in ωB97M-V, by up to 0.03 eV. The relaxed TaCl2 is taken as the quartet in every method. The spin–orbit shift, which is only rough for a transition metal's ions, is 0.40 eV for this value.", "ωB97M-V": 3.79, "PBE0-D3(BJ)": 4.05, "r²SCAN-D4": 4.19, "B2GP-PLYP-D3(BJ)": 3.99, "CCSD(T)": 3.86}, {"member": "e⁻ + TaBr2 → TaBr⁻ + Br (X = Br)", "note": "The spin–orbit shift, which is only rough for a transition metal's ions, is 0.49 eV for this value. The doublet of TaBr2 lies too close to its quartet to be sure of its spin.", "ωB97M-V": 2.91, "PBE0-D3(BJ)": 3.29, "r²SCAN-D4": 3.44, "B2GP-PLYP-D3(BJ)": 3.24, "CCSD(T)": 3.06}, {"member": "e⁻ + TaI2 → TaI⁻ + I (X = I)", "note": "The spin–orbit shift, which is only rough for a transition metal's ions, is 0.59 eV for this value. The doublet of TaI2 lies too close to its quartet to be sure of its spin.", "ωB97M-V": 1.92, "PBE0-D3(BJ)": 2.36, "r²SCAN-D4": 2.45, "B2GP-PLYP-D3(BJ)": 2.35, "CCSD(T)": 2.1}, {"member": "e⁻ + Ta(NH2)2 → Ta(NH2)⁻ + NH2 (X = NH2, amido)", "ωB97M-V": 4.22, "PBE0-D3(BJ)": 4.04, "r²SCAN-D4": 4.07, "B2GP-PLYP-D3(BJ)": 4.33, "CCSD(T)": 4.07}, {"member": "e⁻ + Ta(NMe2)2 → Ta(NMe2)⁻ + NMe2 (X = NMe2, dimethylamido)", "ωB97M-V": 3.72, "PBE0-D3(BJ)": 3.57, "r²SCAN-D4": 3.48, "B2GP-PLYP-D3(BJ)": 4.0, "CCSD(T)": 3.76}, {"member": "e⁻ + Ta(NEtMe)2 → Ta(NEtMe)⁻ + NEtMe (X = NEtMe, ethylmethylamido)", "ωB97M-V": 3.75, "PBE0-D3(BJ)": 3.62, "r²SCAN-D4": 3.63, "B2GP-PLYP-D3(BJ)": 4.03}, {"member": "e⁻ + Ta(NEt2)2 → Ta(NEt2)⁻ + NEt2 (X = NEt2, diethylamido)", "ωB97M-V": 3.75, "PBE0-D3(BJ)": 3.63, "r²SCAN-D4": 3.63, "B2GP-PLYP-D3(BJ)": 4.05}, {"member": "e⁻ + Ta(OH)2 → Ta(OH)⁻ + OH (X = OH, hydroxo)", "note": "The methods disagree on the spin of Ta(OH)2: the quartet is lower in PBE0-D3(BJ), by up to 0.06 eV. The relaxed Ta(OH)2 is taken as the doublet in every method. In the reference determinant of B2GP-PLYP-D3(BJ), Ta(OH)2 is a mixture of spins (⟨S²⟩ is 1.27, against 0.75 for a pure doublet), which makes B2GP-PLYP-D3(BJ) less sure.", "ωB97M-V": 5.43, "PBE0-D3(BJ)": 5.19, "r²SCAN-D4": 5.37, "B2GP-PLYP-D3(BJ)": 5.51, "CCSD(T)": 5.33}, {"member": "e⁻ + Ta(OMe)2 → Ta(OMe)⁻ + OCH3 (X = OMe, methoxo)", "note": "The methods disagree on the spin of Ta(OMe)2: the quartet is lower in PBE0-D3(BJ), by up to 0.07 eV. The relaxed Ta(OMe)2 is taken as the doublet in every method.", "ωB97M-V": 5.14, "PBE0-D3(BJ)": 4.84, "r²SCAN-D4": 5.0, "B2GP-PLYP-D3(BJ)": 5.41, "CCSD(T)": 5.15}, {"member": "e⁻ + Ta(OEt)2 → Ta(OEt)⁻ + OEt (X = OEt, ethoxo)", "note": "The methods disagree on the spin of Ta(OEt)2: the quartet is lower in PBE0-D3(BJ), by up to 0.06 eV. The relaxed Ta(OEt)2 is taken as the doublet in every method. OEt keeps 1 imaginary mode, of up to 64i cm⁻¹, which pushing the atoms that way didn't remove.", "ωB97M-V": 5.1, "PBE0-D3(BJ)": 4.81, "r²SCAN-D4": 4.97, "B2GP-PLYP-D3(BJ)": 5.39, "CCSD(T)": 5.14}, {"member": "e⁻ + Ta(SH)2 → Ta(SH)⁻ + SH (X = SH, sulfanyl)", "note": "The methods disagree on the spin of Ta(SH)2: the quartet is lower in PBE0-D3(BJ), by up to 0.07 eV. The relaxed Ta(SH)2 is taken as the doublet in every method. In the reference determinant of B2GP-PLYP-D3(BJ), Ta(SH)2 is a mixture of spins (⟨S²⟩ is 1.29, against 0.75 for a pure doublet), which makes B2GP-PLYP-D3(BJ) less sure.", "ωB97M-V": 3.05, "PBE0-D3(BJ)": 2.97, "r²SCAN-D4": 3.1, "B2GP-PLYP-D3(BJ)": 3.14, "CCSD(T)": 2.91}], "agreement": {"margin": 0.05, "all methods": {"on_each_member's_sign": {"agree": 14, "disagree": 0}, "on_each_pair's_order": {"agree": 79, "disagree": 4, "too_close_to_tell": 8}}, "PBE0-D3(BJ) against ωB97M-V": {"on_each_member's_sign": {"agree": 14, "disagree": 0}, "on_each_pair's_order": {"agree": 82, "disagree": 2, "too_close_to_tell": 7}, "mean_difference": -0.0243, "mean_absolute_difference_as_percent_of_the_mean_size": 5.3, "mean_absolute_difference_in_changes_between_members_as_percent_of_their_mean_size": 18.6}, "r²SCAN-D4 against ωB97M-V": {"on_each_member's_sign": {"agree": 14, "disagree": 0}, "on_each_pair's_order": {"agree": 80, "disagree": 3, "too_close_to_tell": 8}, "mean_difference": 0.0671, "mean_absolute_difference_as_percent_of_the_mean_size": 5.7, "mean_absolute_difference_in_changes_between_members_as_percent_of_their_mean_size": 20.6}, "B2GP-PLYP-D3(BJ) against ωB97M-V": {"on_each_member's_sign": {"agree": 14, "disagree": 0}, "on_each_pair's_order": {"agree": 82, "disagree": 2, "too_close_to_tell": 7}, "mean_difference": 0.209, "mean_absolute_difference_as_percent_of_the_mean_size": 5.5, "mean_absolute_difference_in_changes_between_members_as_percent_of_their_mean_size": 10.0}, "CCSD(T) against ωB97M-V": {"on_each_member's_sign": {"agree": 12, "disagree": 0}, "on_each_pair's_order": {"agree": 63, "disagree": 2, "too_close_to_tell": 1}, "mean_difference": -0.0183, "mean_absolute_difference_as_percent_of_the_mean_size": 2.8, "mean_absolute_difference_in_changes_between_members_as_percent_of_their_mean_size": 9.5}}}]}